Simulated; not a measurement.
{"formula": "Ba6AgP2", "space_group": "P-31m", "property": "orbital make-up of the electronic states", "method": {"name": "r²SCAN+rVV10, with Löwdin's projections of the states", "program": "our DFT code", "known_error": "In our tests on 61 crystals, our DFT code and VASP agreed within 0.05 eV on a centre and 1 point on a share nine times in ten, but another choice of orbitals often changes a share by 10 to 60% of itself, and typically moves a centre by 0.1 eV, or by 0.3 for an early metal's d and 0.7 for a metal's p."}, "notes": ["Our DFT code projects the states on free atoms' orbitals, made orthogonal by Löwdin's method, and our own script averages over energy, so counts and shares are approximate.", "A shell's centre is the mean energy of the middle 80% of its filled states, over all its element's atoms, and its marks are the means around their 10% and 90% points. Its count includes its share of the bonds, so a formally empty shell has one too.", "Energies are from the Fermi level, and states are counted down to −12 eV, or −17 for Ba 5p and P 3p. A shell may have gaps between its marks, so its centre is a mean and needn't be a level. Weight in a distant band can pull a mark far out, and the centre too.", "Densities of states are of both spins, and are converged to about 5%, except beside narrow peaks and in dips. Those at the Fermi level are averaged over about 0.1 eV, so beside a steep edge they take in its tail.", "The rest of the states lies in shells that aren't named, such as most elements' outer s, or in no orbital, as between the atoms. Most metals' empty p shells aren't projected on, so their neighbours' counts and shares take in part of that weight.", "The empty d shell of Ba is projected on for the shares, and not for the counts.", "The d shell of Ba is wide enough to take in part of the neighbours' states, so its weight at the Fermi level can be too high.", "These states are calculated without spin–orbit coupling, which would split Ba 5p.", "The remaining notes are on the crystal's structure and ground state.", "r²SCAN+rVV10 can give a metal moments that are too large, or that the real one lacks, and can choose the wrong order."], "caution": "The crystal's structure or ground state is in some doubt; see the notes after the results.", "values": {"filled_shells": {"Ba 5p": {"electrons_per_atom": 6.0, "centre_eV": -14.29, "lower_mark_eV": -14.5, "upper_mark_eV": -14.1}, "Ag 4d": {"electrons_per_atom": 9.9, "centre_eV": -4.76, "lower_mark_eV": -4.8, "upper_mark_eV": -4.7}, "P 3p": {"electrons_per_atom": 5.0, "centre_eV": -1.93, "lower_mark_eV": -2.6, "upper_mark_eV": -1.4}}, "states_at_the_fermi_level_per_eV_per_atom": 0.57, "mean_states_per_eV_per_atom_in_ranges_from_the_fermi_level": {"−1.5 to 0 eV": 0.37, "−0.3 to 0 eV": 0.7, "0 to 0.3 eV": 0.39, "0 to 1.5 eV": 1.15}, "shares_at_the_fermi_level_percent": {"Ba 5d": 60, "P 3p": 7, "the rest": 33}, "states_at_the_fermi_level_per_eV_per_atom_of_its_element": {"Ba 5d": 0.51, "Ag 4d": 0.005, "P 3p": 0.19}}, "structure": {"cell": {"a": 7.964, "c": 7.813}, "sites": [["Ba", "6k", 0.3486, 0, 0.2662], ["Ag", "1a", 0, 0, 0], ["P", "2d", "1/3", "2/3", 0.5]], "relaxed_in": "r²SCAN+rVV10", "starting_structure": "a calculated one from the Alexandria database"}, "ground_state": {"method": "r²SCAN+rVV10", "program": "our DFT code", "energy_above_hull_meV_per_atom": 64, "magnetic_order": "ferromagnetic", "kind_of_order_is_decided_in_this_method": false}, "notes_on_the_results": {"notes": ["Within 1.5 eV of the Fermi level the density of states, per eV and atom and averaged over about 0.1 eV, is highest (1.63) at +1.35 eV. Unaveraged, it is under 0.002, as in a gap or a very light band, from about −1.56 to −1.06 eV.", "The remaining notes are on the crystal's structure and ground state.", "The magnetic order is undecided, since no order with opposed spins was tried."]}, "run_times": {"this_property": ["Our DFT code, r²SCAN+rVV10 single point with density of states, 8 runs (9 atoms, 900-point k-mesh for the density of states, spin-polarised): from 94 s (5×5×5 k-mesh) to 2.8 min (448 k-points) on 16 vCPUs (AMD EPYC), summing to 17 min.", "Of these, the runs added for the analysis of the shells (methods run: r²SCAN+rVV10) used 2.1 vCPU-hours.", "Of these, the runs added for the analysis of the Fermi level (methods run: r²SCAN+rVV10) used 2.4 vCPU-hours.", "A calculation may also rest on runs that weren't added for it."]}}